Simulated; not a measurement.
{"formula": "Cs2RhOCl5", "space_group": "Cmcm", "property": "Bader charges", "method": {"name": "r²SCAN+rVV10, with Bader's analysis of the density", "program": "our DFT code", "known_error": "In our tests on over 100 crystals, our DFT code's and VASP's mean charges of an element differed by 0.01 e in the median, and by about 0.3 e at most, in perchlorates, where our DFT code's match a calculation with all the electrons."}, "notes": ["Sites are numbered by element in the order of the structure's list, and are given only where an element's atoms differ by 0.05 e or more.", "A Bader charge is not an oxidation state: in a salt it's usually smaller, and in an alloy it also counts how the atoms share the space.", "Our own script averages the atoms' charges, and gives any maximum of the density on a bond between two like atoms of a non-metal or metalloid to those atoms.", "The remaining notes are on the crystal's structure and ground state.", "Without a U, the gap in r²SCAN+rVV10 of a compound with moments on an open d shell can be several times too narrow.", "r²SCAN+rVV10 can choose the wrong magnetic order, or give one to a crystal that really has none."], "caution": "The crystal's structure or ground state is in some doubt; see the notes after the results.", "values": {"mean_charges_e": {"Cs": 0.88, "Rh": 1.38, "O": -0.45, "Cl": -0.54}, "charges_of_unlike_sites_e": {"Cl1": -0.59, "Cl2": -0.52}, "mean_basin_volumes_Å3": {"Cs": 35.2, "Rh": 12.1, "O": 17.3, "Cl": 29.1}}, "structure": {"cell": {"a": 7.13, "b": 16.374, "c": 8.41}, "sites": [["Cs", "4c", 0, 0.0315, 0.25], ["Cs", "4c", 0, 0.7292, 0.25], ["Rh", "4c", 0, 0.3896, 0.25], ["O", "4c", 0, 0.497, 0.25], ["Cl", "4c", 0, 0.2431, 0.25], ["Cl", "16h", 0.2337, 0.3838, 0.0526]], "relaxed_in": "r²SCAN+rVV10", "starting_structure": "a calculated one from the Materials Project"}, "ground_state": {"method": "r²SCAN+rVV10", "program": "our DFT code", "energy_above_hull_meV_per_atom": 65, "magnetic_order": "antiferromagnetic"}, "notes_on_the_results": {"notes": ["The remaining notes are on the crystal's structure and ground state.", "The ground state leaves out spin–orbit coupling, which is strong on Rh, and can change or remove the moments, and with them the order and any gap."]}, "run_times": {"this_property": ["Our DFT code, r²SCAN+rVV10 single point with Bader charges (36 atoms, 72 k-points, spin-polarised): 2.4 min on 16 vCPUs (AMD EPYC)."]}}